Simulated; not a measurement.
{"formula": "K5AgO2S", "space_group": "P4/mmm", "property": "point defect", "of": {"defect": "F on S's site"}, "method": {"name": "HSE06 supercell at one k-point, with the atoms held where r²SCAN+rVV10 left them after a search in PBEsol, and corrected for its size", "program": "VASP 6.6.1, with our DFT code for the band gap and the permittivities, and pydefect 0.10.1 for the correction"}, "notes": ["Charges from +1 to −1 were calculated, in a supercell of 54 atoms whose images lie 11.6 Å apart. There, at one mean-value k-point, away from Γ, VASP relaxed nine defect structures with PBEsol, and then, with r²SCAN+rVV10, the best at each charge that the defect held. A relaxation stops, often at its first step in the second functional, once it is predicted to gain under 4 meV more in the first or 8 meV in the second, and that gain is counted. One that runs out of steps may have up to 50 meV left. The size correction (after Kumagai and Oba) uses a static permittivity of 7.2 to 8.4 by axis.", "Only the nearest neighbours are listed, so longer bonds may be left out.", "The remaining notes are on the crystal's structure and ground state.", "r²SCAN+rVV10 puts Cu's and Ag's filled d levels too high, so such a compound's gap is typically 0.6 to 1.1 eV too narrow, and can close."], "caution": "Some of these results are doubtful; see the notes after them.", "structure": {"cell": {"a": 5.166, "c": 9.114}, "sites": [["K", "1a", 0, 0, 0], ["K", "4i", 0, 0.5, 0.2394], ["Ag", "1b", 0, 0, 0.5], ["O", "2g", 0, 0, 0.2803], ["S", "1c", 0.5, 0.5, 0]], "relaxed_in": "r²SCAN+rVV10", "starting_structure": "a calculated one from the Open Quantum Materials Database"}, "values": {"host_band_gap_eV": 2.93, "stable_charges": null, "transition_levels": [{"charges": "+1/0", "above_valence_band_eV": null, "below_conduction_band_eV": null}, {"charges": "0/-1", "above_valence_band_eV": null, "below_conduction_band_eV": null}]}, "ground_state": {"method": "r²SCAN+rVV10", "program": "our DFT code", "energy_above_hull_meV_per_atom": 33, "magnetic_order": "none"}, "notes_on_the_results": {"notes": ["VASP then ran HSE06 on three of the defect's structures and on the perfect cell, with the atoms held. Those are the states that were stable in r²SCAN or might become so, and the hybrid hasn't tested any other charge. The valence-band top is the perfect cell's highest level, moved by r²SCAN's step from its k-point to the true top, and the gap of 2.9 eV is HSE06's by our DFT code.", "A carrier is widely spread in the hybrid. In so small a cell its exchange with itself and the size correction then make its level too deep, so that isn't settled.", "As the Fermi level rises through the gap, the defect's charge seems to go from +1 to 0, then −1. (+1/0) isn't settled, and came out 2.51 eV above the valence-band top and 0.42 eV below the conduction-band bottom. (0/−1) isn't settled, and came out 2.83 eV above the valence-band top and 0.10 eV below the conduction-band bottom.", "Counting from the valence-band top, the study from r²SCAN+rVV10's energies, in the same gap, has (+1/0) shallow, about 0.24 eV from the conduction-band bottom by a hydrogen-like model.", "At a charge of +1, it has 5 K at 2.67 to 2.75 Å, where S had 12 K at 3.38 to 3.65 Å (of which 7 K are now 4.10 to 5.02 Å away), and lies 1.2 Å off the site. At a charge of 0, with one unpaired electron, it has 5 K at 2.66 to 2.70 Å, where S had 12 K at 3.38 to 3.65 Å (of which 7 K are now 4.14 to 5.06 Å away), and lies 1.2 Å off the site. At a charge of −1, it has 5 K at 2.61 to 2.69 Å, where S had 12 K at 3.38 to 3.65 Å (of which 7 K are now 4.14 to 5.18 Å away), and lies 1.3 Å off the site.", "At a charge of 0 and −1 a carrier has a wide orbital, which in so small a cell gains up to 0.09 eV too much by exchange with itself, so it may be bound that much less.", "At a charge of +1 and −1 at least one starting structure didn't settle, or rearranged the whole cell, and is left out. At a charge of −1 the extra electrons spread widely from each of the search's usual starting structures that settled in PBEsol, whose conduction band lies too low. So three distorted starting structures were relaxed again at a k-point where that band lies 0.15 eV higher. None gave a settled structure with those electrons localised in the gap. A DX centre isn't ruled out.", "HSE06 often makes so wide a gap too narrow, by a few tenths of an eV or, in the widest, by over 2 eV, so levels may lie further from one edge or both than is given, and one just inside the true gap may be missed."], "on_the_method": {"known_error": "Twenty donors' levels were 0.13 eV from measured ones on average, but the eight deeper than 0.1 eV were 0.3 off and the worst 1.2."}}, "run_times": {"this_property": ["Our DFT code, r²SCAN single point, 2 runs (9 atoms): 5 s (75 k-points) and 7 s (150 k-points) on 4 vCPUs.", "Our DFT code, r²SCAN single point with band energies, 3 runs (9 atoms): from 5 s (75 k-points, bands at 22 k-points) to 15 s (75 k-points, bands at 45 k-points) on 4 vCPUs (Intel Xeon), summing to 34 s.", "Our DFT code, HSE06 single point with band energies (9 atoms, 75 k-points, bands at 3 k-points): 51 s on 16 vCPUs (Intel Xeon).", "Our DFT code, r²SCAN DFPT Γ-point phonons, permittivity and Born charges with their ground state (9 atoms, 64 k-points, further k-points of its own for the field's response): 59 s on 4 vCPUs (Intel Xeon Platinum 8488C).", "pydefect, finite-size charge corrections, 10 runs: 2 to 4 s each on 4 vCPUs (AMD EPYC), summing to 28 s.", "Its runs, timed or not, include those on the perfect crystal, and the semilocal search for the defect's structures."]}}